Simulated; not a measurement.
{"formula": "BaTiSi3O9", "space_group": "P-6c2", "property": "relaxed structure and ground state", "method": {"name": "PBEsol", "program": "dft", "in_general": "The crystal is relaxed with density functional theory in a plane-wave PAW code, using PBEsol, a GGA functional, with spin. DFT starts from a learned potential's guess (PET-MAD or PET-OMat) where that lies near the starting structure, and from the starting structure too where the guess goes far. A few collinear magnetic orders are tried wherever a moment survives, and the relaxation keeps the starting symmetry unless such an order lowers it. All this is at 0 K, for perfectly ordered crystals, without zero-point energy, spin–orbit coupling, a Hubbard U or long-range dispersion forces."}, "structure": {"cell": {"a": 6.629, "c": 9.819}, "sites": [["Ba", "2a", 0, 0, 0], ["Ti", "2c", "1/3", "2/3", 0], ["Si", "6k", 0.4459, 0.0432, 0.25], ["O", "6k", 0.41, 0.2727, 0.25], ["O", "12l", 0.0982, 0.4187, 0.1125]], "relaxed_in": "PBEsol", "starting_structure": "a measured one from the Crystallography Open Database", "before_relaxation": {"space_group": "P-6c2", "cell": {"a": 6.641, "c": 9.759}, "sites": [["Ba", "2a", 0, 0, 0], ["Ti", "2c", "1/3", "2/3", 0], ["Si", "6k", 0.4484, 0.0439, 0.25], ["O", "6k", 0.4132, 0.2726, 0.25], ["O", "12l", 0.0969, 0.4213, 0.1128]]}}, "values": {"volume_Å3_per_atom": 13.35, "density_g_per_cm3": 3.67, "formation_energy_eV_per_atom": -3.015, "band_gap_eV": 3.31, "least_direct_gap_eV": 3.34, "magnetic_order": "none"}, "measured": ["Measured at an unlisted temperature: a = 6.641 Å and c = 9.759 Å (Fischer, Zeitschrift für Kristallographie 129, 222, 1969; COD 9008168). The relaxed volume is 0.2% larger. In the measured cell, the relaxed fractional coordinates put every atom within 0.03 Å of its measured place."], "notes_on_the_results": {"notes": ["Relaxed BaTiSi₃O₉: space group P-6c2, 28 atoms in the primitive cell, 13.35 Å³ per atom, 3.67 g/cm³", "Neighbours: Ba has 12 O (6 at 2.75 and 6 at 3.43 Å). Ti has 6 O at 1.95 Å [TiO₆ octahedron, angles 86 to 92°]. Si has 4 O (2 at 1.62, 1 at 1.64 and 1 at 1.65 Å) [SiO₄ tetrahedron, angles 105 to 113°]. O1 has 2 Si at 1.64 and 1.65 Å (132° apart) and 2 Ba at 3.43 Å. O2 has 1 Si at 1.62 Å, 1 Ti at 1.95 Å (Si–O–Ti 136°) and 1 Ba at 2.75 Å. The shortest Si–Si distance is 3.01 Å, Ti–Si 3.31 Å, Ba–Si 3.74 Å and Ba–Ti 3.83 Å.", "Formation energy: −3.015 eV per atom, from bcc Ba (space group Im-3m), ω-Ti (space group P6/mmm; PBEsol puts this form 14 meV per atom lower than hcp Ti), Si (space group Fd-3m) and O₂ molecules.", "Magnetism: no moments survive from a start with parallel spins.", "Band gap (PBEsol): 3.31 eV, indirect, from M to Γ. The least direct gap is 3.34 eV, at M."]}, "run_times": {"this_calculation": ["PBEsol single point, 2 runs (28 atoms): 16 s (48 k-points, spin-polarised) and 18 s (144 k-points) on 4 vCPUs (AMD EPYC).", "PBEsol relaxation (28 atoms, 48 k-points, 5 steps): 14 s on 4 vCPUs (AMD EPYC).", "PBEsol single point with band energies (28 atoms, 48 k-points, bands at 48 k-points): 11 s on 16 vCPUs (AMD EPYC).", "PBEsol single point with band energies (28 atoms, 48 k-points, bands at 19 k-points): 15 s on 4 vCPUs (AMD EPYC).", "Together these used 7.1 vCPU-minutes."]}}